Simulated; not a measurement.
{"formula": "AgIO3", "space_group": "Pbca", "property": "an insulator's gap by GW with its levels iterated, and r²SCAN's screening held", "method": {"name": "evGW₀, starting from the crystal as relaxed in r²SCAN+rVV10", "program": "VASP 6.6.1; our DFT code", "as_run": ["evGW₀, by VASP on top of our DFT code's G₀W₀, on the structure that r²SCAN+rVV10 relaxed in our DFT code, without spin–orbit coupling or phonons. The levels in G are iterated, while the orbitals and the screening stay r²SCAN's."], "by_quantity": ["band gap, least direct gap: evGW₀"], "in_general": "The quasiparticle levels are put back into the Green's function until they reproduce themselves, while the orbitals and the screening stay r²SCAN's. That suits s and p semiconductors, and fails where r²SCAN's bands are poor. Spin–orbit coupling and phonons are left out. On nine simple solids it missed measured gaps, with phonons' effect removed, by 0.1 eV on average and 0.4 at worst. Our DFT code calculates the first step and VASP the further cycles. Our own scripts extrapolate the first step in plane waves and k-points, add the cycles' change, and interpolate onto denser bands."}, "notes": ["evGW₀, by VASP on top of our DFT code's G₀W₀, on the structure that r²SCAN+rVV10 relaxed in our DFT code, without spin–orbit coupling or phonons. The levels in G are iterated, while the orbitals and the screening stay r²SCAN's."], "structure": {"cell": {"a": 5.367, "b": 7.411, "c": 15.127}, "sites": [["Ag", "8c", 0.2399, 0.1543, 0.2109], ["I", "8c", 0.2243, 0.5969, 0.9189], ["O", "8c", 0.0133, 0.7099, 0.4137], ["O", "8c", 0.0164, 0.5778, 0.0878], ["O", "8c", 0.1719, 0.0968, 0.8037]], "relaxed_in": "r²SCAN+rVV10", "starting_structure": "a calculated one from the Materials Project"}, "values": {"band_gap_by_evGW₀_in_eV": 4.35, "least_direct_gap_by_evGW₀_in_eV": 4.41}, "notes_on_the_results": {"notes": ["Band gap by evGW₀: 4.35 eV, indirect, from a point near k = (0, 0.3, 0) to Γ. At their nearest, the two edges' k-points lie 0.25 Å⁻¹ apart. The least direct gap is 4.41 eV, at Γ. Here k is in the reciprocal axes of the conventional cell.", "Between the two edge states r²SCAN gives a gap of 2.71 eV, one step of GW from it gives 4.03 and evGW₀ gives 4.35.", "One step keeps only the share Z of the correction, 0.75 at the top and 0.80 at the bottom, and iterating the levels restores part of the rest.", "Convergence: the first step is our DFT code's, extrapolated in its k-mesh and basis, with a remainder that is fitted to higher cutoffs in small cells. What the cycles add to it is VASP's, on 4 k-points with the screening cut off at 100 eV. The numerical error is about ±0.08 eV, its largest part from the first step's extrapolations."], "on_the_method": {"caveats": ["The numerical error is about ±0.08 eV, its largest part from the first step's extrapolations."], "uncertainty_of_the_calculation": {"band gap": "0.08 eV"}}}, "run_times": {"this_calculation": ["Our DFT code, G₀W₀@r²SCAN quasiparticle energies with their ground state, 3 runs (40 atoms): from 63 s (2 k-points, 1,686 bands, 105 eV screening cutoff) to 2.7 min (6 k-points, 1,582 bands, 100 eV screening cutoff) on 16 vCPUs, summing to 5.9 min.", "Our DFT code, G₀W₀@r²SCAN quasiparticle energies with their ground state, 2 runs (40 atoms): 4.1 min (2 k-points, 5,943 bands, 260 eV screening cutoff) and 4.1 min (18 k-points, 1,582 bands, 100 eV screening cutoff) on 60 vCPUs (AMD EPYC).", "Our DFT code, G₀W₀@r²SCAN quasiparticle energies with their ground state (40 atoms, 2 k-points, 1,582 bands, 100 eV screening cutoff): 63 s on 4 vCPUs (AMD EPYC).", "Our DFT code, r²SCAN+rVV10 single point with band energies, 2 runs (40 atoms, 18 k-points): 12 s (bands at 1 k-point) and 30 s (bands at 7 k-points) on 16 vCPUs.", "Our DFT code, r²SCAN single point (40 atoms, 18 k-points): 33 s on 4 vCPUs (AMD EPYC).", "Our DFT code, r²SCAN single point (40 atoms, 64 k-points): 38 s on 16 vCPUs (Intel Xeon).", "Our DFT code, r²SCAN single point with band energies, 2 runs (40 atoms, 18 k-points): 20 s (bands at 11 k-points) and 56 s (bands at 49 k-points) on 16 vCPUs (AMD EPYC).", "Our DFT code, r²SCAN single point with band energies (40 atoms, 18 k-points, bands at 2 k-points): 29 s on 4 vCPUs (AMD EPYC).", "Our DFT code, r²SCAN+SOC single point with band energies (40 atoms, 18 k-points, with a search for the band edges over many further k-points): 1.8 min on 16 vCPUs (AMD EPYC)."]}}